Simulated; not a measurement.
{"formula": "KZnScF6", "space_group": "Imma", "property": "refractive index and optical absorption", "method": {"name": "r²SCAN by independent particles, moved to HSE06's gap, without excitons, local fields, phonons or spin–orbit coupling", "program": "dft", "known_error": "In our tests on 54 crystals with direct gaps over 1.2 eV, it missed the refractive index measured below the gap by 3% on average, while Abbe numbers were about a quarter too high, and absorption near the edge was often only half the measured."}, "notes": ["The onsets rest on HSE06's gap, which is too narrow in such halides, and leave out excitons, which lower a real edge and so take back part of that error. In our tests on five, that gap lay from 1.5 eV under the measured edge of absorption to 0.3 above it.", "The remaining notes are on the crystal's structure and ground state.", "The gap of a halide in r²SCAN is typically 25 to 35% too narrow, by our tests."], "values": {"refractive_index_at_long_wavelengths": 1.41, "electronic_permittivity": 1.98, "refractive_index_at_589_nm": 1.41, "refractive_index_at_589_nm_by_polarisation": {"along a": 1.42, "along b": 1.4, "along c": 1.41}, "birefringence_at_long_wavelengths": 0.021, "birefringence_at_589_nm": 0.022, "abbe_number": 81, "onset_of_direct_absorption_at_1_per_μm_eV": 7.51, "onset_above_band_gap_eV": 0.61, "onset_of_direct_absorption_at_10_per_μm_eV": 8.45, "direct_absorption_at_589_nm_per_μm": 0, "efficiency_of_an_ideal_solar_cell_0.5_μm_thick_by_direct_absorption_percent": 0.0}, "structure": {"cell": {"a": 7.263, "b": 7.631, "c": 10.759}, "sites": [["K", "4e", 0, 0.25, 0.5551], ["Zn", "4c", 0.25, 0.25, 0.25], ["Sc", "4a", 0, 0, 0], ["F", "4e", 0, 0.25, 0.3135], ["F", "4e", 0, 0.25, 0.934], ["F", "16j", 0.2035, 0.0597, 0.1181]], "relaxed_in": "r²SCAN", "starting_structure": "a calculated one from the Alexandria database"}, "ground_state": {"method": "r²SCAN", "program": "dft", "energy_above_hull_meV_per_atom": 59, "magnetic_order": "none"}, "notes_on_the_results": {"notes": ["Every transition is moved up by 1.58 eV, which makes the least direct gap 6.93 eV, as in HSE06. The band gap in HSE06 is 6.90 eV, and without phonons nothing is absorbed between the two.", "The transition across r²SCAN's least direct gap, at Γ, is forbidden or nearly so: its Kane energy 2|p|²/m is under 0.01 eV. The first transition at that point whose mean Kane energy is 1 eV or more lies 2.02 eV higher.", "Direct absorption that is under 1 per μm, but can still matter in a thick piece, begins at the least direct gap of 6.93 eV.", "Some polarisation reaches 1 per μm at 7.39 eV, and each has done so by 7.68 eV. But they don't all reach it at once until 8.15 eV. By axis, it is first reached at 7.47 eV along a, 7.39 eV along b and 7.68 eV along c.", "Up to 14 eV, the mean ε₂, smoothed by 0.1 eV, has 5 peaks, of which the lowest in energy and the most prominent are 0.39 at 8.6 eV, 2.0 at 9.8 eV, 1.7 at 10.8 eV and 1.6 at 12.4 eV."]}, "run_times": {"this_property": ["HSE06 single point with band energies (18 atoms, 16 k-points, bands at 3 k-points): 23 s on 16 vCPUs (Intel Xeon).", "r²SCAN single point with independent-particle optics (18 atoms, 72 k-points, 36-point k-mesh for the optics, 145 bands, k·p interpolation between the k-points): 83 s on 4 vCPUs (Intel Xeon).", "r²SCAN single point with independent-particle optics (18 atoms, 72 k-points, 1 k-point for the optics, 48 empty bands): 33 s on 4 vCPUs (Intel Xeon).", "Together these used 14 vCPU-minutes."]}}